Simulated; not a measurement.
{"formula": "Ag3Bi3ZrSe8", "space_group": "R-3m", "property": "electronic permittivity and Born charges", "method": {"name": "HSE06 perturbation theory, with the ions held, on the structure from r²SCAN+rVV10", "program": "dft", "known_error": "In our tests of HSE06 on 19 crystals without moments, the electronic permittivity was typically 2% from the measured one, and at worst 35% too low."}, "notes": ["The indices and the reflectance, at normal incidence, hold well below the gap and above the vibrations, and the polarisability is by Clausius and Mossotti's relation. A single permittivity is a mean over directions, and the single index and the reflectance follow from the mean electronic permittivity. The principal indices are listed lowest first, and the birefringence is their spread.", "Tensors have x along a and y in the plane of a and b, and a Born tensor is that of the atom at its site's listed position, with a row for each direction of the field. An element's sites are numbered in the structure's order.", "The values leave out spin–orbit coupling.", "The remaining notes are on the crystal's structure and ground state.", "r²SCAN+rVV10 puts Cu's and Ag's filled d levels too high, so such a compound's gap is typically 0.6 to 1.1 eV too narrow, and can close.", "With spin–orbit coupling a gap in r²SCAN+rVV10 is usually too narrow, so it needn't be nearer the real one than the gap without."], "caution": "Some of these results are doubtful; see the notes after them.", "values": {"electronic_permittivity": 14.9, "refractive_index": 3.86, "principal_refractive_indices": [3.337, 4.1, 4.1], "birefringence": 0.763, "reflectance_below_the_gap": 0.347, "electronic_polarisability_Å3_per_formula_unit": 75.2, "electronic_permittivity_tensor": [[16.8, 0, 0], [0, 16.8, 0], [0, 0, 11.1]], "born_charges_e": [{"site": "Ag", "mean": 2.09, "tensor": [[2.0, 0, 0], [0, 1.87, 0.15], [0, 0.11, 2.4]]}, {"site": "Bi", "mean": 5.68, "tensor": [[8.04, 0, 0], [0, 6.32, 0.64], [0, 0.6, 2.68]]}, {"site": "Zr", "mean": 5.27, "tensor": [[6.98, 0, 0], [0, 6.98, 0], [0, 0, 1.84]]}, {"site": "Se1", "mean": -3.87, "tensor": [[-4.34, 0, 0], [0, -4.34, 0], [0, 0, -2.93]]}, {"site": "Se2", "mean": -3.47, "tensor": [[-4.33, 0.1, 0.34], [0.1, -4.22, -0.2], [0.5, -0.29, -1.87]]}]}, "structure": {"cell": {"a": 8.234, "c": 19.555}, "sites": [["Ag", "9d", 0.5, 0, 0.5], ["Bi", "9e", 0.5, 0, 0], ["Zr", "3a", 0, 0, 0], ["Se", "6c", 0, 0, 0.2441], ["Se", "18h", 0.156, 0.844, 0.0812]], "relaxed_in": "r²SCAN+rVV10", "starting_structure": "a calculated one from the Alexandria database"}, "ground_state": {"method": "r²SCAN+rVV10", "program": "dft", "energy_above_hull_meV_per_atom": 25, "magnetic_order": "none"}, "notes_on_the_results": {"notes": ["The DFT code puts the error of ε∞ from its k-points at 0.31, or 2.1% of its mean, which is within the 5% that we allow.", "Where the gap without exact exchange is narrow or closed, as it is here, HSE06's electronic permittivity can be far off. In our test on PbS, as HSE06 relaxed it, it was 24% too low.", "The structure's stability wasn't tested in HSE06. In r²SCAN+rVV10 a vibration at Γ is imaginary, at 22i cm⁻¹."]}, "run_times": {"this_property": ["HSE06 single point (15 atoms, 3×3×3 k-mesh): 42 s on 16 vCPUs (Intel Xeon).", "HSE06 DFPT permittivity and Born charges with their ground state (15 atoms, 3×3×3 k-mesh, 8×8×8 k-mesh for the field's response in a reduced basis, 2×2×2 k-mesh for the exact exchange in that response): 25 min on 32 vCPUs (Intel Xeon).", "Together these used 14 vCPU-hours."]}}